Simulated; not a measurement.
{"formula": "Ca2FeCoB2", "space_group": "P-4m2", "property": "altermagnetism and spin splitting", "method": {"name": "r²SCAN+rVV10", "program": "dft", "known_error": "Its classing of a given order agreed with a second analysis for all 137 antiferromagnets in our tests, so it is as sure as the calculated order and structure."}, "notes": ["The remaining notes are on the crystal's structure and ground state.", "r²SCAN puts the magnetic metals Cr, Fe and Co too low in energy beside many of their compounds, so one that has been made can seem unstable, most of all where that element is among its competing phases.", "r²SCAN+rVV10 can give a metal moments that are too large, or that the real one lacks, and can choose the wrong order."], "caution": "The crystal's structure or ground state is in some doubt; see the notes after the results.", "structure": {"cell": {"a": 3.606, "c": 8.026}, "sites": [["Ca", "2g", 0, 0.5, 0.2889], ["Fe", "1a", 0, 0, 0], ["Co", "1b", 0.5, 0.5, 0], ["B", "2g", 0, 0.5, 0.901]], "relaxed_in": "r²SCAN+rVV10", "starting_structure": "a calculated one, made by putting other elements into a structure from the Materials Project or the Crystallography Open Database and relaxing it with the learned potential PET-OMat"}, "values": {"is_altermagnet": false, "largest_spin_moment_within_a_sphere_μB": 0.99}, "ground_state": {"method": "r²SCAN+rVV10", "program": "dft", "energy_above_hull_meV_per_atom": 67, "magnetic_order": "antiferromagnetic", "kind_of_order_is_decided_in_this_method": false}, "notes_on_the_results": {"notes": ["In the calculated order, spins are parallel out to 7.21 Å, and opposed in all of the Fe–Fe pairs at 8.03 Å and in none at 8.06 Å. The real crystal's pattern can be another.", "It isn't an altermagnet, since a translation takes one spin's atoms to the other's, which makes the two spins' bands the same at every k-point. None of the orders that were searched is one.", "The remaining notes are on the crystal's structure and ground state.", "The magnetic order is undecided, since the lowest states are too close to rank with confidence."]}}